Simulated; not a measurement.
{"film": "amorphous In–Sn–Zn oxide (In:Sn:Zn = 4:1:1)", "defect": "an oxygen vacancy", "series": "Oxygen vacancies in amorphous In–Sn–Zn oxide (In:Sn:Zn = 4:1:1), from site to site", "method": "Plane-wave PAW DFT in our DFT code, at the one k-point (¼, ¼, ¼) and at the film's own fixed lattice. r²SCAN found the structures, with the middle of a smooth cutoff at 330 eV in the searches and then at 540 eV. HSE06, DD-PBE0 and HISS are single points at those structures, at 510 eV. DD-PBE0 has 1/ε∞ = 0.248 of exact exchange, by the film's calculated ε∞, and HISS is a double range-separated hybrid. An even number of electrons was relaxed without spin, and then tested for a lower magnetic state in r²SCAN, but in the hybrids only at saddles with a narrow gap. \"HSE06, relaxed\" is no single point, but has each structure converged again in HSE06. At each charge DFT relaxed starting structures about the site, and for a full shell that stayed there a learned potential proposed more. The lowest form at the site was taken, which needn't be the lowest in the cell. Where hops were searched, it then settled, step by step, into any lower minimum that it reaches with its electrons kept, either over less than 0.2 eV or, if that minimum is no hop away, by a way no higher than its lowest hop. Values are for the settled form unless they say otherwise. A vacancy lies at that O site of the perfect film which is left over when all O are matched to those by the least movement, so it can move while trapped electrons stay on some of the same metals. An ionised one often settles at another site, and its main level then includes that move. Annealing, which wasn't done, would let an ionised one find lower sites and the glass close up further about it, and so raise its levels. Where no other start held two electrons, some moved metals or an O by 1 to 3 Å to make room for them, and how fast such a form arises is unknown. A formation energy has the Fermi level at the conduction edge, counts O from ½O₂ and H from ½H₂ at rest, and has Kumagai and Oba's correction for a charge's images. A level (q/q′) is the Fermi level at which those charges tie. Levels are counted from the same method's conduction edge in the perfect cell, with its atoms at rest, so a negative one is in the gap and a positive one in the band. That edge is at Γ, from a 2×2×2 mesh. Electrons that spread over more than a quarter of the atoms are the band's, and give no value. Atoms' shares and charges, lengths and harmonic wavenumbers are r²SCAN's. A free energy adds the ideal gas and three modes for each atom that comes or goes, and no other change in the film's vibrations or edges. To see whether the glass itself had relaxed, each full shell's form was undone, with any missing O put back in the best of up to 25 holes. A form one hop away wasn't, and may include such a gain. It's the end of one of the lowest few hops, and others may end lower. A metal counts as bonded to O and to H within 2.65 and 2.45 Å for In, 2.6 and 2.35 Å for Sn and 2.5 and 2.25 Å for Zn. A bond to O is broken or made if it passes that by 0.15 Å on both sides. Coordinates are in Å from the O, the vacant site, the H or the middle of two H.", "film's_making": "The film is modelled by 6 cubic and periodic cells of 150 atoms, with no surface and no hydrogen of their own. They're fully oxidised (In at +3, Sn at +4, Zn at +2), so no cation dopes them, and they have no carriers. A learned potential cooled each from a melt, at 30 K/ps from 1,900 to 700 K, at no pressure. Its cations began mixed at random, and cells so small can't show whether they would separate. r²SCAN relaxed the cells to zero pressure, though a cube keeps a shear stress, mostly of 1 to 2 GPa, and aged them: it put a vacancy (neutral, and +2) or a proton at each O, or a hydride beside each metal atom, relaxed, undid that and relaxed again, and kept forms that were over 0.04 eV lower with no O–O or metal–metal bond. A wider search can still find lower ones. A sputtered or ALD film isn't made so, and its structure may differ.", "known_errors": "A random sample of defects was repeated, across some tens of amorphous oxides of In or Sn with various other cations. At the same structures, 34 r²SCAN levels differed in VASP by 0.03 eV, and 70 formation energies by 0.05 (root mean squares; 2 and 4% of the gap). From each method's conduction edge, 136 levels lay on average 0.53 eV higher in r²SCAN than in the RPA with G₀W₀'s edge, and 0.38 higher in HSE06 (20 and 14% of G₀W₀'s gap). DD-PBE0's and HISS's differed from the RPA's by 2 and 4% of it (root mean squares), though their gaps are 19 and 23% wider. None of those was a one-electron level, or that of a hydroxyl's own search. The following tests are of the same methods in amorphous In–Ga–Zn oxides, and not in this film. At 34 sites r²SCAN's search was repeated with twice the effort and another seed. Of their 60 forms, 49 kept their energy within 0.05 eV. Seven came out lower, by up to 0.4 eV (about 30% of r²SCAN's gap), and four higher, by up to 0.75. Forms in five compositions were relaxed again in cells eight times as large, in r²SCAN at the lower cutoff and with no new search. Some bare vacancies then gave their electrons to the band, and fell by 0.4 to 1.5 eV (30% of r²SCAN's gap or more), so the small cell can hold forms that a film wouldn't. They were all three neutral ones whose filled level lay within 0.3 eV of the conduction edge, three of 13 from there to 0.7, and seven of nine at +1 within 0.6, but none of 13 deeper forms. With electrons kept at the defect, 39 levels moved by 0.05 eV (root mean square; 4% of that gap), and 81 formation energies by 0.06, but 20 others, in which more than five atoms move over 0.5 Å, by 0.18 (15%). Where the ionised vacancy barely stays at its site, how far it settles depends on the search. ", "lab_check": "Nothing that this method gives for defects in this film has been checked against measurements. Against six measured amorphous oxides with Sn or Mg, HSE06's gaps were on average 31% too narrow, and HISS's and DD-PBE0's 12 and 15% off (root mean squares). What follows is of the same method in oxides of In, Ga and Zn alone. We found no measured thermodynamic level or formation energy of this defect in an amorphous film, so those and their trends with composition are unchecked. In crystalline ZnO, each method makes the vacancy deep, with no stable +1 charge, as is observed. Its filled level's depth there was 32% (1.0 eV) less than its absorption peak's energy in HSE06, which misses our bar of 0.8 eV, and 9 to 11% less in DD-PBE0 and HISS. With no bar set, 53 neutral vacancies' filled levels in amorphous InGaZnO₄ were compared with the mean optical depths of states in two sorts of transistor, which were put down to vacancies only by comparison with DFT. On average HSE06's were 17 and 31% too shallow, DD-PBE0's 36 and 13% too deep, and HISS's within 15%. HSE06's gap of amorphous InGaZnO₄ is 21% under measured ones, and DD-PBE0's and HISS's are 8 to 9% over.", "cell": {"atoms": "In40 Sn10 Zn10 O90", "side_Å": 12.41, "film's_density_g/cm³": 6.72}, "site": "cell 3, site 107 (InSn2Zn), an O that was chosen at random, apart from its cell's others", "that_O_in_the_perfect_film": {"its_metals_(and_how_many_O_each_has)": "Zn at 1.90 Å (4 O), Sn at 2.01 Å (6 O), In at 2.15 Å (6 O), Sn at 2.34 Å (6 O)", "Bader_charge_e": -1.3, "electron's_potential_energy_over_the_mean_at_O_eV": -0.46, "atoms_within_3.5_Å_xyz": "O 0.00 0.00 0.00; Zn 1.51 0.99 -0.58; Sn -1.18 -0.80 -1.42; In -1.29 1.21 1.23; Sn 0.07 -1.68 1.63; O -1.28 -2.33 0.09; O -2.74 -0.11 -0.10; O 1.41 -2.38 0.29; O 0.67 2.04 1.81; O -1.42 -0.50 2.46; O -1.52 2.49 -0.45; O 1.66 -0.68 2.43; O 0.04 -1.50 -2.81; O -1.55 0.66 -2.78; O 2.39 0.35 -2.21; O 3.18 0.96 0.51; O 1.50 2.95 -0.70"}, "cell's_gap_eV": {"r²SCAN": 0.91, "HSE06": 1.93, "DD-PBE0": 2.6, "HISS": 2.84, "HSE06, relaxed": 2.03}, "calculated_static_permittivity_in_the_correction": 15.4, "charges": [{"charge": "+2", "starting_structures": "27, of which 10 went to another place or bonding", "has_settled_at_another_O_site": {"its_metals_(and_how_many_O_each_has)": "Sn at 2.02 Å (6 O), In at 2.06 Å (5 O), In at 2.13 Å (6 O), In at 2.51 Å (6 O)", "Bader_charge_e": -1.31, "electron's_potential_energy_over_the_mean_at_O_eV": -0.24}, "from_the_chosen_site_Å": 2.95, "film's_change": {"furthest_move": "O by 2.18 Å", "move_over_0.5_Å": "8 O, 4 In and 1 Sn", "bonds_broken": "6 In–O, 1 Sn–O and 1 Zn–O", "bonds_made": "7 In–O, 2 Sn–O and 1 Zn–O"}, "atoms_within_3.5_Å_xyz": "O 0.03 0.90 1.40; In 1.15 1.69 -0.18; O 1.24 -1.76 0.03; O -2.18 0.04 -0.17; Sn -1.29 -0.35 -1.92; O 0.44 0.81 -2.18; In -1.85 1.81 0.85; O -1.36 -2.62 0.24; O 2.98 0.64 -0.12; O -1.25 2.62 -1.09; O -0.22 -1.88 -2.53; In 1.38 -1.89 2.12; Zn 3.04 -1.31 -0.38; Sn 0.28 -3.17 -1.02", "formation_energy_eV": {"r²SCAN": 1.63, "HSE06": 1.61, "DD-PBE0": 2.21, "HISS": 2.51, "HSE06, relaxed": 1.71}, "of_which_the_images'_correction_in_r²SCAN_eV": 0.21, "formation_energy_at_the_chosen_site,_before_it_settles_eV": {"r²SCAN": 2.09, "HSE06": 2.12, "DD-PBE0": 2.72, "HISS": 3.22}}, {"charge": "+1", "starting_structures": "8, of which 2 gave electrons to the conduction band", "trapped_electrons": {"of_the_highest_filled_level": "Sn with 5 O has 25% (and gains 0.53 e)"}, "film's_change": {"furthest_move": "O by 0.85 Å", "move_over_0.5_Å": "6 O and 1 In", "bonds_broken": "9 In–O and 1 Zn–O", "bonds_made": "5 In–O and 1 Zn–O"}, "trapped_electrons'_Kohn–Sham_level_eV": {"r²SCAN": -0.11, "HSE06": -0.56, "DD-PBE0": -1.19, "HISS": -1.14, "HSE06, relaxed": -0.75}, "formation_energy_eV": {"r²SCAN": 3.16, "HSE06": 3.06, "DD-PBE0": 3.37, "HISS": 3.84, "HSE06, relaxed": 3.1}, "of_which_the_images'_correction_in_r²SCAN_eV": 0.07}, {"charge": "0", "starting_structures": "35", "trapped_electrons": {"of_the_highest_filled_level": "Sn with 4 O has 24% (and gains 1.03 e), Zn with 4 O has 7% (and gains 0.12 e)", "closest_of_those_metals": "Sn–Zn at 2.64 Å, against 3.34 in the perfect film"}, "film's_change": {"furthest_move": "Sn by 1.15 Å", "move_over_0.5_Å": "2 Sn, 4 O, 1 In and 1 Zn", "bonds_broken": "6 In–O, 4 Sn–O and 2 Zn–O", "bonds_made": "2 In–O, 4 Sn–O and 1 Zn–O"}, "atoms_within_3.5_Å_xyz": "Sn -0.09 -0.75 -0.99; Zn 1.38 1.28 -0.18; In -1.47 1.17 1.28; O -1.27 -2.17 0.19; O 0.56 1.84 1.64; O 1.21 -2.25 0.02; O 2.03 0.06 -1.77; Sn -0.07 -2.10 1.84; O 1.51 -0.79 2.23; O -1.36 2.49 -0.47; O -2.90 0.10 0.12; O -1.39 -0.61 2.50; O -0.02 -1.64 -2.76; O -1.28 0.97 -3.06", "trapped_electrons'_Kohn–Sham_level_eV": {"r²SCAN": -0.57, "HSE06": -1.18, "DD-PBE0": -1.82, "HISS": -1.8, "HSE06, relaxed": -1.25}, "formation_energy_eV": {"r²SCAN": 3.14, "HSE06": 2.76, "DD-PBE0": 2.77, "HISS": 3.09, "HSE06, relaxed": 2.77}}], "level_(+2/0)_from_the_conduction_edge_eV": {"r²SCAN": 0.75, "HSE06": 0.58, "DD-PBE0": 0.28, "HISS": 0.29, "HSE06, relaxed": 0.53}, "stable_charge_at_the_conduction_edge,_before_any_hop": {"r²SCAN": "+2", "HSE06": "+2", "DD-PBE0": "+2", "HISS": "+2", "HSE06, relaxed": "+2"}, "those_methods_agree_on_it": true, "levels_with_every_charge_at_the_chosen_site_eV": {"(+2/0)": {"r²SCAN": 0.52, "HSE06": 0.32, "DD-PBE0": 0.03, "HISS": -0.07}, "(+2/+1)": {"r²SCAN": 1.07, "HSE06": 0.94, "DD-PBE0": 0.65, "HISS": 0.62}, "(+1/0)": {"r²SCAN": -0.02, "HSE06": -0.3, "DD-PBE0": -0.6, "HISS": -0.75, "HSE06, relaxed": -0.33}}, "correlation_energy_U_there,_the_second_electron's_level_less_the_first's_eV": {"r²SCAN": -1.09, "HSE06": -1.24, "DD-PBE0": -1.25, "HISS": -1.38}, "notes": ["At charge +2, the film doesn't go back once the defect is undone, but in r²SCAN stays 1.04 eV over where it began.", "At charge +1, in r²SCAN and HSE06, the highest filled level lies over the conduction edge or within 0.6 eV of it, so in a larger cell the band may take its electrons.", "At charge 0, the film doesn't go back once the defect is undone, but in r²SCAN stays 1.06 eV over where it began."], "note_on_the_runs": "A run of rough relaxations has up to four, with the time of all and the steps of the longest.", "run_times": ["rough r²SCAN relaxations of a search, in our DFT code, 54 runs (149 to 150 atoms): 114 to 3,279 s each on 4 vCPUs (AMD EPYC, Intel Xeon).", "relaxations with a learned potential, and not DFT, 2 runs (149 atoms): 7 to 9 s each on one shared H100.", "r²SCAN relaxation and single point, in our DFT code, 7 runs (149 to 150 atoms): 237 to 912 s each on 8 vCPUs (Intel Xeon).", "single points in HSE06, DD-PBE0, HISS, with the search for lower states, in our DFT code, 5 runs (149 to 150 atoms): 38 to 187 s each on one H100.", "HSE06 relaxation and single point, in our DFT code, 5 runs (149 to 150 atoms): 20 to 81 s each on one H100.", "the molecule O₂ in each method, in our DFT code (2 atoms): 44 s on one H200.", "r²SCAN force constants by finite differences, in our DFT code (150 atoms): 378 s on 8 vCPUs (Intel Xeon).", "single points in r²SCAN, HSE06, DD-PBE0, HISS, with the search for lower states, in our DFT code (150 atoms): 98 s on one H100.", "single points in HSE06, with the search for lower states, in our DFT code (150 atoms): 40 s on one H100."]}